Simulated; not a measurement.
{"series": "added N (3/4 for each (1×1) cell), on bare fcc (100) faces of the class: metal", "what_changes": "the material, and with it the slab's cell and thickness", "about": "These values are gathered from the members' own records, and the series may have further members that aren't given here. A pair of members is compared in the methods that have both. The methods disagree on it if two put it in opposite orders, each by more than any stated margin, and it's otherwise too close to tell if one is within that margin. Signs are counted likewise. A percentage is null where the mean size is within the margin. Agreement between methods doesn't show that they're right.", "quantities": [{"quantity": "the mean energy of 1/2 N₂(g) → N(surface), in eV", "methods_and_checks": [{"for": ["bare Ag(100), at 9.0 per nm²", "bare Al(100), at 9.4 per nm²", "bare Au(100), at 8.9 per nm²", "bare Cu(100), at 11.8 per nm²", "bare Ir(100), at 10.2 per nm²", "bare Rh(100), at 10.5 per nm²"], "about": "r²SCAN+rVV10, on the lowest structures that a search on learned potentials and DFT's relaxations found. A mean or a change counts from the starting surface. RPBE and rev-vdW-DF2 are single points on the r²SCAN+rVV10 structures and lattice, and of those only rev-vdW-DF2 has dispersion. The cell keeps the untreated lattice, so a modified layer can be strained. Energies have no zero-point, thermal or spin–orbit terms, and none is a barrier. Against measurements, r²SCAN+rVV10 overbound atoms on metals by a mean 12% of their bonds (28% for halogens), where RPBE erred by 5%, and its shifts of levels were off by 38%. Both missed our marks."}, {"for": ["bare Ni(100), at 12.5 per nm²"], "about": "r²SCAN+rVV10, on the lowest structures that a search on learned potentials and DFT's relaxations found. A mean or a change counts from the starting surface. The cell keeps the untreated lattice, so a modified layer can be strained. Energies have no zero-point, thermal or spin–orbit terms, and none is a barrier. Against measurements, r²SCAN+rVV10 overbound atoms on metals by a mean 12% of their bonds (28% for halogens), where RPBE erred by 5%, and its shifts of levels were off by 38%. Both missed our marks."}], "members": [{"member": "bare Ag(100), at 9.0 per nm²", "note": "Back bonds broken in the cell: 0. Added atoms that lie beneath a neighbour: 4. Its own record lists a doubt.", "r²SCAN+rVV10": 2.13, "RPBE": 2.75, "rev-vdW-DF2": 2.23}, {"member": "bare Al(100), at 9.4 per nm²", "note": "Back bonds broken in the cell: 48. Added atoms that lie beneath a neighbour: 4. Atoms other than H, N, O, S and halogens that lie over 1.2 Å from the starting places that they best match: 8 Al (up to 1.9 Å; 4 lifted by over 1.5 Å, and at most 1.7). With so many moved, another matching of the atoms could give far fewer broken and new bonds. New bonds among the surface's own atoms: 4 Al–Al.", "r²SCAN+rVV10": -2.09, "RPBE": -1.46, "rev-vdW-DF2": -2.01}, {"member": "bare Au(100), at 8.9 per nm²", "note": "Back bonds broken in the cell: 37. Added atoms that lie beneath a neighbour: 4. Atoms other than H, N, O, S and halogens that lie over 1.2 Å from the starting places that they best match: 14 Au (up to 1.7 Å). With so many moved, another matching of the atoms could give far fewer broken and new bonds. New bonds among the surface's own atoms: 12 Au–Au.", "r²SCAN+rVV10": 2.22, "RPBE": 2.63, "rev-vdW-DF2": 2.22}, {"member": "bare Cu(100), at 11.8 per nm²", "note": "Back bonds broken in the cell: 0. Added atoms that lie beneath a neighbour: 4. Its own record lists a doubt.", "r²SCAN+rVV10": 0.55, "RPBE": 1.39, "rev-vdW-DF2": 0.82}, {"member": "bare Ir(100), at 10.2 per nm²", "note": "Back bonds broken in the cell: 21. Added atoms that lie beneath a neighbour: 0. Atoms other than H, N, O, S and halogens that lie over 1.2 Å from the starting places that they best match: 8 Ir (up to 1.6 Å). With so many moved, another matching of the atoms could give far fewer broken and new bonds. New bonds among the surface's own atoms: 8 Ir–Ir.", "r²SCAN+rVV10": 0.02, "RPBE": 0.53, "rev-vdW-DF2": 0.12}, {"member": "bare Ni(100), at 12.5 per nm²", "note": "Back bonds broken in the cell: 8. Added atoms that lie beneath a neighbour: 4. New bonds among the surface's own atoms: 8 Ni–Ni. Its own record lists a doubt.", "r²SCAN+rVV10": -0.52, "RPBE": 0.12, "rev-vdW-DF2": -0.52}, {"member": "bare Rh(100), at 10.5 per nm²", "note": "Back bonds broken in the cell: 8. Added atoms that lie beneath a neighbour: 2. New bonds among the surface's own atoms: 4 Rh–Rh. Its own record lists a doubt.", "r²SCAN+rVV10": -0.2, "RPBE": 0.34, "rev-vdW-DF2": -0.08}], "agreement": {"margin": 0.03, "RPBE against r²SCAN+rVV10": {"on_each_member's_sign": {"agree": 4, "disagree": 2, "too_close_to_tell": 1}, "on_each_pair's_order": {"agree": 20, "disagree": 1}, "mean_difference": 0.599, "mean_absolute_difference_as_percent_of_the_mean_size": 54.2, "mean_absolute_difference_in_changes_between_members_as_percent_of_their_mean_size": 8.6}, "rev-vdW-DF2 against r²SCAN+rVV10": {"on_each_member's_sign": {"agree": 6, "disagree": 0, "too_close_to_tell": 1}, "on_each_pair's_order": {"agree": 20, "disagree": 0, "too_close_to_tell": 1}, "mean_difference": 0.0957, "mean_absolute_difference_as_percent_of_the_mean_size": 8.7, "mean_absolute_difference_in_changes_between_members_as_percent_of_their_mean_size": 5.6}}}, {"quantity": "the change of the work function, in eV", "methods_and_checks": [{"for": ["bare Ag(100), at 9.0 per nm²", "bare Al(100), at 9.4 per nm²", "bare Au(100), at 8.9 per nm²", "bare Cu(100), at 11.8 per nm²", "bare Ir(100), at 10.2 per nm²", "bare Rh(100), at 10.5 per nm²"], "about": "r²SCAN+rVV10, on the lowest structures that a search on learned potentials and DFT's relaxations found. A mean or a change counts from the starting surface. RPBE and rev-vdW-DF2 are single points on the r²SCAN+rVV10 structures and lattice, and of those only rev-vdW-DF2 has dispersion. The cell keeps the untreated lattice, so a modified layer can be strained. Energies have no zero-point, thermal or spin–orbit terms, and none is a barrier. Against measurements, r²SCAN+rVV10 overbound atoms on metals by a mean 12% of their bonds (28% for halogens), where RPBE erred by 5%, and its shifts of levels were off by 38%. Both missed our marks. A rebuilt layer's shift of levels depends on the structure that its search ended in, which all the methods share. In 76 such layers a second search moved it by a mean 22% (0.24 eV) in r²SCAN+rVV10, and by up to 2 eV, with a change of sign. It moved 78 plain overlayers' shifts by a mean 4%, and seven of those by 0.05 to 0.5 eV."}, {"for": ["bare Ni(100), at 12.5 per nm²"], "about": "r²SCAN+rVV10, on the lowest structures that a search on learned potentials and DFT's relaxations found. A mean or a change counts from the starting surface. The cell keeps the untreated lattice, so a modified layer can be strained. Energies have no zero-point, thermal or spin–orbit terms, and none is a barrier. Against measurements, r²SCAN+rVV10 overbound atoms on metals by a mean 12% of their bonds (28% for halogens), where RPBE erred by 5%, and its shifts of levels were off by 38%. Both missed our marks. A rebuilt layer's shift of levels depends on the structure that its search ended in, which all the methods share. In 76 such layers a second search moved it by a mean 22% (0.24 eV) in r²SCAN+rVV10, and by up to 2 eV, with a change of sign. It moved 78 plain overlayers' shifts by a mean 4%, and seven of those by 0.05 to 0.5 eV."}], "members": [{"member": "bare Ag(100), at 9.0 per nm²", "note": "Its own record lists a doubt.", "r²SCAN+rVV10": 0.29, "RPBE": 0.23, "rev-vdW-DF2": 0.24}, {"member": "bare Al(100), at 9.4 per nm²", "r²SCAN+rVV10": -0.66, "RPBE": -0.65, "rev-vdW-DF2": -0.54}, {"member": "bare Au(100), at 8.9 per nm²", "r²SCAN+rVV10": 0.57, "RPBE": 0.53, "rev-vdW-DF2": 0.5}, {"member": "bare Cu(100), at 11.8 per nm²", "note": "Its own record lists a doubt.", "r²SCAN+rVV10": 0.01, "RPBE": -0.04, "rev-vdW-DF2": 0.01}, {"member": "bare Ir(100), at 10.2 per nm²", "r²SCAN+rVV10": 0.04, "RPBE": 0.06, "rev-vdW-DF2": 0.06}, {"member": "bare Ni(100), at 12.5 per nm²", "note": "Its own record lists a doubt.", "r²SCAN+rVV10": -0.17, "RPBE": -0.2, "rev-vdW-DF2": -0.14}, {"member": "bare Rh(100), at 10.5 per nm²", "note": "Its own record lists a doubt.", "r²SCAN+rVV10": 0.38, "RPBE": 0.36, "rev-vdW-DF2": 0.32}], "agreement": {"margin": 0.03, "RPBE against r²SCAN+rVV10": {"on_each_member's_sign": {"agree": 6, "disagree": 0, "too_close_to_tell": 1}, "on_each_pair's_order": {"agree": 20, "disagree": 0, "too_close_to_tell": 1}, "mean_difference": -0.0243, "mean_absolute_difference_as_percent_of_the_mean_size": 10.8, "mean_absolute_difference_in_changes_between_members_as_percent_of_their_mean_size": 7.5}, "rev-vdW-DF2 against r²SCAN+rVV10": {"on_each_member's_sign": {"agree": 6, "disagree": 0, "too_close_to_tell": 1}, "on_each_pair's_order": {"agree": 20, "disagree": 0, "too_close_to_tell": 1}, "mean_difference": -0.00143, "mean_absolute_difference_as_percent_of_the_mean_size": 16.5, "mean_absolute_difference_in_changes_between_members_as_percent_of_their_mean_size": 16.2}}}]}